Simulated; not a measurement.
{"formula": "Y6PtTe3Se2", "space_group": "C2/m", "property": "orbital make-up of the electronic states", "method": {"name": "r²SCAN+rVV10, with Löwdin's projections of the states", "program": "our DFT code", "known_error": "In our tests on 61 crystals, our DFT code and VASP agreed within 0.05 eV on a centre and 1 point on a share nine times in ten, but another choice of orbitals often changes a share by 10 to 60% of itself, and typically moves a centre by 0.1 eV, or by 0.3 for an early metal's d and 0.7 for a metal's p."}, "notes": ["Our DFT code projects the states on free atoms' orbitals, made orthogonal by Löwdin's method, and our own script averages over energy, so counts and shares are approximate.", "A shell's centre is the mean energy of the middle 80% of its filled states, over all its element's atoms, and its marks are the means around their 10% and 90% points. Its count includes its share of the bonds, so a formally empty shell has one too.", "Energies are from the Fermi level, and states are counted down to −12 eV, or −17 for Y 4d, Te 5s, Te 5p and Se 4p. A shell may have gaps between its marks, so its centre is a mean and needn't be a level. Weight in a distant band can pull a mark far out, and the centre too.", "Densities of states are of both spins, and are converged to about 5%, except beside narrow peaks and in dips. Those at the Fermi level are averaged over about 0.1 eV, so beside a steep edge they take in its tail.", "The rest of the states lies in shells that aren't named, such as most elements' outer s, or in no orbital, as between the atoms. Most metals' empty p shells aren't projected on, so their neighbours' counts and shares take in part of that weight.", "The d shell of Y is wide enough to take in part of the neighbours' states, so its weight in the filled states and at the Fermi level can be too high.", "These states are calculated without spin–orbit coupling, which would split Pt 5d, Se 4p and Te 5p."], "caution": "The crystal's structure or ground state is in some doubt; see the notes after the results.", "structure": {"cell": {"a": 18.57, "b": 4.129, "c": 8.633, "beta": 104.42}, "sites": [["Y", "4i", 0.1547, 0, 0.0919], ["Y", "4i", 0.1712, 0, 0.5683], ["Y", "4i", 0.4981, 0, 0.781], ["Pt", "2a", 0, 0, 0], ["Te", "2c", 0, 0, 0.5], ["Te", "4i", 0.3275, 0, 0.1686], ["Se", "4i", 0.3318, 0, 0.6635]], "relaxed_in": "r²SCAN+rVV10", "starting_structure": "a calculated one from the Alexandria database"}, "values": {"filled_shells": {"Y 4d": {"electrons_per_atom": 2.1, "centre_eV": -3.17, "lower_mark_eV": null, "upper_mark_eV": -0.3}, "Pt 5d": {"electrons_per_atom": 8.9, "centre_eV": -3.77, "lower_mark_eV": -4.3, "upper_mark_eV": -3.2}, "Te 5s": {"electrons_per_atom": 1.6, "centre_eV": -12.5, "lower_mark_eV": -12.9, "upper_mark_eV": -11.9}, "Te 5p": {"electrons_per_atom": 4.6, "centre_eV": -4.09, "lower_mark_eV": -5.5, "upper_mark_eV": -2.9}, "Se 4p": {"electrons_per_atom": 4.6, "centre_eV": -5.08, "lower_mark_eV": -6.0, "upper_mark_eV": -3.9}}, "states_at_the_fermi_level_per_eV_per_atom": 0.45, "mean_states_per_eV_per_atom_in_ranges_from_the_fermi_level": {"−1.5 to 0 eV": 0.33, "−0.3 to 0 eV": 0.51, "0 to 0.3 eV": 0.45, "0 to 1.5 eV": 0.56}, "shares_at_the_fermi_level_percent": {"Y 4d": 77, "Te 5p": 5, "Pt 5d": 2, "Se 4p": 2, "the rest": 14}, "states_at_the_fermi_level_per_eV_per_atom_of_its_element": {"Y 4d": 0.7, "Pt 5d": 0.12, "Te 5s": 0.005, "Te 5p": 0.088, "Se 4p": 0.046}}, "ground_state": {"method": "r²SCAN+rVV10", "program": "our DFT code", "energy_above_hull_meV_per_atom": 27, "magnetic_order": "ferromagnetic", "kind_of_order_is_decided_in_this_method": false}, "notes_on_the_results": {"notes": ["Part of Y 4d lies far down, among the s bands, which pull its lower mark down to −8.4 eV, so that isn't given as a value.", "Within 1.5 eV of the Fermi level the density of states, per eV and atom and averaged over about 0.1 eV, is highest (0.89) at the upper end of that range. Unaveraged, it is under 0.002, as in a gap or a very light band, from about −2.27 to −1.37 eV.", "The remaining notes are on the crystal's structure and ground state.", "DFT often gives a metal weak moments that the real one lacks, so this one's may not be real."]}, "run_times": {"this_property": ["Our DFT code, r²SCAN+rVV10 single point with density of states, 2 runs (12 atoms, 2,048-point k-mesh for the density of states, spin-polarised): 16 min (1,183 k-points) and 17 min (405 k-points) on 16 vCPUs (AMD EPYC)."]}}